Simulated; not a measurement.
{"formula": "EuMnBi2", "space_group": "I4/mmm", "property": "optical response and colour of a metal", "method": {"name": "r²SCAN+rVV10", "program": "dft", "known_error": "In our tests on 21 metals, its reflectance near 633 nm missed the measured one by 4 percentage points in the median, but by 19 to 28 in copper, TiN and AuAl₂, and in an earlier test by 38 in VN."}, "notes": ["The spectrum is that of independent particles, without local fields or spin–orbit coupling. The free electrons' damping isn't calculated, but taken as 0.1 eV. The transitions between bands are smeared by 0.1 eV, and their lifetimes, which would smooth peaks and dips, are left out.", "A reflectance is a flat surface's at normal incidence, and the colour is that of its mirror reflection in daylight. They and ε are means over polarisations. The film is free-standing and has that mean ε, and the sunlight is AM1.5G. The sphere is far smaller than the wavelength, and a value for a range is a mean over photon energy. The dip is the lowest clear local minimum from 390 to 750 nm, and its place is only rough.", "The lowest plasmon is taken as the first energy at which ε₁ rises through zero with an ε₂ under 2, or under 5 if that zero is sharp. The strongest peak of energy loss can lie far higher. Over 8 eV ε₁ often grazes zero, so the plasmon can be many eV wide, and another zero could have counted. Its energy hasn't been tested against measurement.", "The remaining notes are on the crystal's structure and ground state.", "r²SCAN can make the volume of a compound of divalent Eu 5% too small.", "r²SCAN+rVV10 can give a metal moments that are too large, or that the real one lacks, and can choose the wrong order."], "caution": "The crystal's structure or ground state is in some doubt; see the notes after the results.", "values": {"unscreened_plasma_energy_of_free_electrons_eV": 2.6, "least_unscreened_plasma_energy_over_polarisations_eV": 0.27, "polarisation_of_plasmon_and_onset": "across c", "lowest_plasmon_eV": 12.41, "interband_onset_eV": null, "reflectance_percent": {"450 nm": 40, "550 nm": 39, "633 nm": 42, "650 nm": 42}, "permittivity_at_633_nm": {"ε1": 4.8, "ε2": 11}, "dip_in_reflectance": {"wavelength_nm": 560, "reflectance_percent": 39}, "interband_ε2": {"0.5 eV": 75, "0.75 eV": 25, "1 eV": 16, "1.25 eV": 13, "1.5 eV": 12, "2 eV": 11, "3 eV": 13, "5 eV": 8.9}, "colour_CIELAB": {"L*": 69, "a*": 1, "b*": -1, "C*": 2}, "sunlight_absorbed_by_an_opaque_piece_percent": 50, "daylight_through_a_10_nm_film_percent": 36, "width_of_hyperbolic_range_eV": 0.39, "absorption_of_a_small_sphere_in_water_um2_per_um3": {"400 to 700 nm": 15, "700 to 1350 nm": 7.4}, "mean_interband_ε2_from_800_to_2500_nm": 24}, "structure": {"cell": {"a": 4.522, "c": 22.105}, "sites": [["Eu", "4e", 0, 0, 0.1152], ["Mn", "4d", 0, 0.5, 0.25], ["Bi", "4c", 0, 0.5, 0], ["Bi", "4e", 0, 0, 0.3285]], "relaxed_in": "r²SCAN+rVV10", "starting_structure": "a calculated one from the Materials Project"}, "ground_state": {"method": "r²SCAN+rVV10", "program": "dft", "energy_above_hull_meV_per_atom": 5, "magnetic_order": "antiferromagnetic", "kind_of_order_is_decided_in_this_method": false}, "notes_on_the_results": {"notes": ["The DFT code found the electrons' ground state again for the spectrum, with its own PAW datasets, at the structure that an earlier build had relaxed. The spectrum's ε₁ includes, at each photon energy, the part from the empty bands above those that are summed, and from the atoms' cores where their datasets allow that.", "The free electrons' plasma energy is 2.60 eV (3.2 across c and 0.3 along c). The plasmon is given for light polarised across c, where the crystal conducts best. That polarisation's ε₁ first rises through zero at 1.86 eV, but with an ε₂ of 11 that is too damped to count as a plasmon. The lowest zero that is sharp, or has little loss, is the plasmon at 12.41 eV.", "Up to 8 eV, the mean ε₂ of the transitions between bands has a local peak of 13 at 3.0 eV. For light polarised across c, the ε₂ of the transitions between bands is already over 1 at 0.3 eV, the lowest energy that is looked at, so no onset is given. A clear window, in which it stays under 1 just above the plasmon, is looked for only where the plasmon lies under 5 eV.", "The absorption of a small sphere of it in water has no strong, clear peak between 0.5 and 5 eV, but rises to 57 μm² per μm³ by 5 eV. The sphere's plasmon needs ε₁ near −3.5 and a small ε₂.", "From 0.65 eV to 1.04 eV the crystal is hyperbolic: ε₁ is negative for one polarisation and positive for another, and in both larger in size than ε₂. The loss matters least at 0.80 eV, where ε is −42 + 30i across c and 22 + 7.2i along c. Its lower end is set by the negative ε₁, and just beyond it ε is −71 + 73i across c. Its upper end is set by the negative ε₁, and just beyond it ε is −17 + 18i across c.", "These are the figures of the magnetic order that is given, and can change much with that order. The plasma energy and colour can be far off if the moments are false. Its magnetic order, with its orbitals, has less symmetry than the structure, and so adds to any difference between polarisations. Domains, or warmth, would average that part out. r²SCAN+rVV10 misplaces the f levels of Eu, so the transitions from or to them are unreliable.", "ε₁ only grazes zero at the plasmon of 12.41 eV, so a small change in ε₁ would remove that crossing. At energies just above the plasmon it stays under 0.03, and it turns negative again at 12.61 eV. Its widest positive stretch after that is from 13.16 eV to the spectrum's end, at 24.00 eV.", "The remaining notes are on the crystal's structure and ground state.", "The crystal lies 5 meV per atom above another structure of this formula, one built by analogy in space group P4/nmm.", "The magnetic order is undecided, since the lowest states are too close to rank with confidence.", "In its magnetic order, a distortion strains the crystal by up to 0.6% and shifts atoms by up to 0.02 Å, which is averaged out in the structure that is given.", "r²SCAN puts europium's filled 4f states too high, which often closes a gap. In that functional the crystal's electrons nearly fill whole bands, so the real one may well be a semiconductor."]}, "run_times": {"this_property": ["r²SCAN+rVV10 single point with independent-particle optics (8 atoms, 432 k-points, 97 empty bands, k·p interpolation between 108 of the k-points, spin-polarised): 8.7 min on 16 vCPUs (Intel Xeon)."]}}